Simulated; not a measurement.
{"formula": "Co5Ga4Al", "space_group": "P4/mmm", "property": "magnetic moments under pressure", "method": {"name": "r²SCAN, from cells of slightly less and more volume with the shape and atoms relaxed, at 0 K", "program": "dft", "known_error": "In our tests of r²SCAN on three strongly magnetic metals, the net moment's fall with pressure was within 12% of the measured one in two of them, but three times too small in YFe₂, and in 29 crystals whose d ln m/d ln V was 1 or more, another meta-GGA found no magnetic order in half, and typically differed by a factor of two in the rest."}, "notes": ["The remaining notes are on the crystal's structure and ground state.", "r²SCAN can give a metal moments that are too large, or that the real one lacks, and can choose the wrong order."], "structure": {"cell": {"a": 2.877, "c": 13.994}, "sites": [["Co", "1a", 0, 0, 0], ["Co", "2g", 0, 0, 0.2005], ["Co", "2g", 0, 0, 0.4001], ["Ga", "2h", 0.5, 0.5, 0.1003], ["Ga", "2h", 0.5, 0.5, 0.3012], ["Al", "1d", 0.5, 0.5, 0.5]], "relaxed_in": "r²SCAN", "starting_structure": "a calculated one from the Alexandria database"}, "values": {"log_moment_slope_with_log_volume": 2.89, "hydrostatic_bulk_modulus_GPa": 183}, "ground_state": {"method": "r²SCAN", "program": "dft", "energy_above_hull_meV_per_atom": 0, "magnetic_order": "antiferromagnetic"}, "notes_on_the_results": {"notes": ["With 2% less and more volume (steps of 0.02 in ln V), and the shape and atoms relaxed, in the same magnetic order, the pressure changes by +3.83 and −3.47 GPa, which is a bulk modulus of 183 GPa. Each 1% of volume changes a by 0.37% and c by 0.27%.", "The integral of the spin density's size, which is 0.41 μB per atom, changes by −5.68% when squeezed and by +5.86% when stretched, so d ln m/d ln V is 2.89."]}, "run_times": {"this_property": ["r²SCAN relaxation in a fixed cell, 5 runs (20 atoms, 392 k-points, spin-polarised): from 22 s (1 step) to 44 s (3 steps) on 16 vCPUs (AMD EPYC), summing to 2.8 min."]}}